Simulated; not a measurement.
{"material": "monolayer SnSe₂ on Au(100)", "family": "contacts to monolayer semiconductors", "design": {"channel": "SnSe2", "contact": "Au", "face": "(100)"}, "system": "monolayer SnSe₂ on Au(100)", "channel": "SnSe₂", "contact": "Au", "contact_structure": "fcc", "contact_face": "(100)", "method": "One unstrained sheet on a slab of the contact, relaxed in r²SCAN+rVV10 by our DFT code, with 0.1 eV of Gaussian smearing, from a structure that the learned potential PET-MAD had chosen and relaxed. The free sheet's HSE06 band edges, with spin–orbit shifts from r²SCAN in VASP, are placed by the electrostatic potential at the sheet's innermost atoms. The values are the cells' weighted mean.", "check_against_measurements": {"summary": "Against published spectra of 18 monolayers on clean conductors (such as those of Bruix et al.), hole barriers were 0.20 eV off (root mean square, and 0.64 at worst), and the change from one channel to another 0.13 eV off, while three monolayer transistors' electron barriers (Xing et al. and Liu et al.) were 0.16 to 0.63 eV under the calculated ones. The change from one contact to another is much less sure: in those spectra it was 0.23 eV off, no better than predicting no change (0.20), and in devices, mostly of thicker flakes that were calculated as one sheet, it was 0.34 eV off against 0.42, a gain that rests on one laboratory's series, with only 5 of 14 large calculated changes measured at half their size or more. One more measured contact gave no result, as its relaxation didn't settle. A later comparison, with one spectrum each of MoSSe, WSSe, PtTe₂, phosphorene, arsenene and PbI₂ (such as that of Sakano et al.), was worse: their hole barriers were 0.38 eV off (0.73 for phosphorene), and a change of channel 0.41 eV, against 0.73 for predicting none. Beyond those, only the dichalcogenides of Mo and W, PtSe₂, InSe and GaSe were compared. The other properties, the metallic compounds and most of the other contacts weren't.", "properties": {"electron barrier": {"bar": "missed, with an error of 0.23 eV in a change of contact in spectra, against 0.20 for predicting no change, though it met the bar in devices and, over all the spectra, for a change of channel", "least_change_taken_as_resolved": "0.45 eV"}, "hole barrier": {"bar": "missed, with an error of 0.23 eV in a change of contact in spectra, against 0.20 for predicting no change, though it met the bar in devices and, over all the spectra, for a change of channel", "least_change_taken_as_resolved": "0.45 eV"}}, "failed": {"a barrier's change between two contacts, against spectra": "an error in a change of 0.23 eV, against a bar of 0.40 and 0.20 for predicting no change, though it beat that against devices"}}, "limits": "This is an ideal, clean and static contact to an undoped sheet, unlike a metal that is evaporated straight onto one. The free sheet's edges are moved rigidly, which leaves out the contact's screening of the gap and the mixing of their states. Barriers read from transistors can be far lower. Only pure Fe, Co and Ni have spin, and no charge density wave is looked for, though a contact's free top layer can relax into one. The sheet can shift one thin slab's work function by up to about 0.3 eV.", "caution": "Some of these results are doubtful; see the notes after them.", "definitions": "The electron barrier is the sheet's conduction edge less the Fermi level, and the hole barrier the Fermi level less its valence edge. The spacing is between the two facing planes of atoms. The work of separation parts the two without letting either relax.", "free_sheet": {"structure": "1T", "lattice_A": [3.816, 3.816], "ionisation_energy_eV": 6.482, "electron_affinity_eV": 5.047}, "values": {"electron_barrier_eV": 0.028, "hole_barrier_eV": 1.407, "work_function_of_slab_underside_eV": 5.155, "vacuum_level_change_on_adding_sheet_eV": -0.115, "rigid_work_of_separation_J_per_m2": 0.985, "spacing_between_outer_planes_A": 2.333}, "cells": [{"contact_thickness": "5 planes", "contact_strains": [0.0196, -0.0189], "area_A2": 126.12, "weight": 0.5, "values": {"electron_barrier_eV": 0.031, "hole_barrier_eV": 1.404, "work_function_of_slab_underside_eV": 5.146, "vacuum_level_change_on_adding_sheet_eV": -0.107, "rigid_work_of_separation_J_per_m2": 0.99, "spacing_between_outer_planes_A": 2.328}, "largest_force_eV_per_A": 0.02, "structure_from_learned_potential": {"cell_A": [[0.0, 6.61, 0.0], [-19.081, 0.0, 0.0], [0.0, 0.0, 28.057]], "symbols": ["Sn", "Se", "Se", "Sn", "Se", "Se", "Sn", "Se", "Se", "Sn", "Se", "Se", "Sn", "Se", "Se", "Sn", "Se", "Se", "Sn", "Se", "Se", "Sn", "Se", "Se", "Sn", "Se", "Se", "Sn", "Se", "Se", "Au", "Au", "Au", "Au", "Au", "Au", "Au", "Au", "Au", "Au", "Au", "Au", "Au", "Au", "Au", "Au", "Au", "Au", "Au", "Au", "Au", "Au", "Au", "Au", "Au", "Au", "Au", "Au", "Au", "Au", "Au", "Au", "Au", "Au", "Au", "Au", "Au", "Au", "Au", "Au", "Au", "Au", "Au", "Au", "Au", "Au", "Au", "Au", "Au", "Au", "Au", "Au", "Au", "Au", "Au", "Au", "Au", "Au", "Au", "Au", "Au", "Au", "Au", "Au", "Au", "Au", "Au", "Au", "Au", "Au", "Au", "Au", "Au", "Au", "Au"], "positions_A": [[-33.962, 6.628, 19.486], [-33.996, 8.845, 21.045], [-32.122, 7.722, 17.794], [-35.903, 9.978, 19.5], [-35.897, 12.172, 21.056], [-33.989, 11.066, 17.84], [-30.182, 6.653, 19.46], [-30.129, 8.833, 21.02], [-28.39, 7.707, 17.716], [-32.059, 9.94, 19.532], [-32.067, 12.157, 21.057], [-30.245, 11.01, 17.832], [-26.333, 6.552, 19.366], [-26.372, 8.781, 20.911], [-24.41, 7.646, 17.501], [-28.25, 9.897, 19.359], [-28.264, 12.085, 20.934], [-26.478, 10.947, 17.502], [-22.563, 6.574, 19.252], [-22.55, 8.766, 20.844], [-20.496, 7.726, 17.622], [-24.49, 9.892, 19.328], [-24.393, 12.099, 20.898], [-22.484, 11.01, 17.564], [-18.724, 6.657, 19.491], [-18.752, 8.865, 21.02], [-16.77, 7.769, 17.892], [-20.625, 9.883, 19.345], [-20.685, 12.106, 20.891], [-18.614, 11.054, 17.779], [-2.48, 5.3, 15.327], [-1.264, 2.638, 15.315], [0.016, -0.0, 15.307], [-5.092, 3.972, 15.316], [-3.784, 1.337, 15.339], [-8.92, 5.294, 15.347], [-7.618, 2.617, 15.355], [-6.391, -0.027, 15.322], [-11.476, 3.98, 15.333], [-10.212, 1.339, 15.327], [-15.269, 5.277, 15.36], [-13.996, 2.642, 15.314], [-12.737, 0.007, 15.349], [-17.808, 3.957, 15.345], [-16.519, 1.316, 15.35], [-1.908, 0.661, 13.269], [-0.636, 4.627, 13.269], [-18.445, 1.983, 13.269], [-4.452, 5.949, 13.269], [-3.18, 3.305, 13.269], [-8.268, 0.661, 13.269], [-6.996, 4.627, 13.269], [-5.724, 1.983, 13.269], [-10.812, 5.949, 13.269], [-9.54, 3.305, 13.269], [-14.629, 0.661, 13.269], [-13.357, 4.627, 13.269], [-12.085, 1.983, 13.269], [-17.173, 5.949, 13.269], [-15.901, 3.305, 13.269], [-1.272, 2.644, 11.172], [-19.081, 0.0, 11.172], [-17.809, 3.966, 11.172], [-3.816, 1.322, 11.172], [-2.544, 5.288, 11.172], [-7.632, 2.644, 11.172], [-6.36, 0.0, 11.172], [-5.088, 3.966, 11.172], [-10.176, 1.322, 11.172], [-8.904, 5.288, 11.172], [-13.993, 2.644, 11.172], [-12.721, 0.0, 11.172], [-11.449, 3.966, 11.172], [-16.537, 1.322, 11.172], [-15.265, 5.288, 11.172], [-0.636, 4.627, 9.066], [-18.445, 1.983, 9.066], [-17.173, 5.949, 9.066], [-3.18, 3.305, 9.066], [-1.908, 0.661, 9.066], [-6.996, 4.627, 9.066], [-5.724, 1.983, 9.066], [-4.452, 5.949, 9.066], [-9.54, 3.305, 9.066], [-8.268, 0.661, 9.066], [-13.357, 4.627, 9.066], [-12.085, 1.983, 9.066], [-10.812, 5.949, 9.066], [-15.901, 3.305, 9.066], [-14.629, 0.661, 9.066], [0.0, 0.0, 7.0], [-17.809, 3.966, 7.0], [-16.537, 1.322, 7.0], [-2.544, 5.288, 7.0], [-1.272, 2.644, 7.0], [-6.36, 0.0, 7.0], [-5.088, 3.966, 7.0], [-3.816, 1.322, 7.0], [-8.904, 5.288, 7.0], [-7.632, 2.644, 7.0], [-12.721, 0.0, 7.0], [-11.449, 3.966, 7.0], [-10.176, 1.322, 7.0], [-15.265, 5.288, 7.0], [-13.993, 2.644, 7.0]]}, "structure_after_dft": {"cell_A": [[0.0, 6.61, 0.0], [-19.081, 0.0, 0.0], [0.0, 0.0, 28.057]], "symbols": ["Sn", "Se", "Se", "Sn", "Se", "Se", "Sn", "Se", "Se", "Sn", "Se", "Se", "Sn", "Se", "Se", "Sn", "Se", "Se", "Sn", "Se", "Se", "Sn", "Se", "Se", "Sn", "Se", "Se", "Sn", "Se", "Se", "Au", "Au", "Au", "Au", "Au", "Au", "Au", "Au", "Au", "Au", "Au", "Au", "Au", "Au", "Au", "Au", "Au", "Au", "Au", "Au", "Au", "Au", "Au", "Au", "Au", "Au", "Au", "Au", "Au", "Au", "Au", "Au", "Au", "Au", "Au", "Au", "Au", "Au", "Au", "Au", "Au", "Au", "Au", "Au", "Au", "Au", "Au", "Au", "Au", "Au", "Au", "Au", "Au", "Au", "Au", "Au", "Au", "Au", "Au", "Au", "Au", "Au", "Au", "Au", "Au", "Au", "Au", "Au", "Au", "Au", "Au", "Au", "Au", "Au", "Au"], "positions_A": [[-33.99, 6.625, 19.407], [-34.022, 8.837, 20.982], [-32.154, 7.731, 17.729], [-35.929, 9.96, 19.42], [-35.912, 12.156, 20.985], [-34.015, 11.038, 17.781], [-30.195, 6.66, 19.367], [-30.12, 8.846, 20.922], [-28.405, 7.696, 17.629], [-32.086, 9.945, 19.467], [-32.077, 12.174, 20.985], [-30.299, 11.027, 17.753], [-26.33, 6.557, 19.268], [-26.393, 8.782, 20.805], [-24.422, 7.661, 17.4], [-28.267, 9.911, 19.222], [-28.269, 12.082, 20.826], [-26.496, 10.951, 17.371], [-22.576, 6.554, 19.14], [-22.56, 8.733, 20.758], [-20.512, 7.7, 17.522], [-24.489, 9.89, 19.248], [-24.384, 12.088, 20.82], [-22.498, 10.98, 17.476], [-18.744, 6.633, 19.407], [-18.765, 8.848, 20.952], [-16.801, 7.751, 17.813], [-20.634, 9.861, 19.259], [-20.711, 12.088, 20.807], [-18.651, 11.043, 17.7], [-2.471, 5.352, 15.274], [-1.236, 2.69, 15.282], [0.056, 0.005, 15.289], [-5.095, 3.95, 15.271], [-3.757, 1.363, 15.292], [-8.964, 5.286, 15.318], [-7.632, 2.581, 15.318], [-6.413, -0.059, 15.27], [-11.496, 3.959, 15.262], [-10.244, 1.333, 15.263], [-15.261, 5.301, 15.304], [-13.998, 2.648, 15.302], [-12.743, -0.02, 15.314], [-17.762, 3.951, 15.297], [-16.503, 1.324, 15.28], [-1.908, 0.661, 13.253], [-0.636, 4.627, 13.253], [-18.445, 1.983, 13.253], [-4.452, 5.949, 13.253], [-3.18, 3.305, 13.253], [-8.268, 0.661, 13.253], [-6.996, 4.627, 13.253], [-5.724, 1.983, 13.253], [-10.812, 5.949, 13.253], [-9.54, 3.305, 13.253], [-14.629, 0.661, 13.253], [-13.357, 4.627, 13.253], [-12.085, 1.983, 13.253], [-17.173, 5.949, 13.253], [-15.901, 3.305, 13.253], [-1.272, 2.644, 11.197], [-19.081, 0.0, 11.197], [-17.809, 3.966, 11.197], [-3.816, 1.322, 11.197], [-2.544, 5.288, 11.197], [-7.632, 2.644, 11.197], [-6.36, 0.0, 11.197], [-5.088, 3.966, 11.197], [-10.176, 1.322, 11.197], [-8.904, 5.288, 11.197], [-13.993, 2.644, 11.197], [-12.721, 0.0, 11.197], [-11.449, 3.966, 11.197], [-16.537, 1.322, 11.197], [-15.265, 5.288, 11.197], [-0.636, 4.627, 9.146], [-18.445, 1.983, 9.146], [-17.173, 5.949, 9.146], [-3.18, 3.305, 9.146], [-1.908, 0.661, 9.146], [-6.996, 4.627, 9.146], [-5.724, 1.983, 9.146], [-4.452, 5.949, 9.146], [-9.54, 3.305, 9.146], [-8.268, 0.661, 9.146], [-13.357, 4.627, 9.146], [-12.085, 1.983, 9.146], [-10.812, 5.949, 9.146], [-15.901, 3.305, 9.146], [-14.629, 0.661, 9.146], [0.0, 0.0, 7.12], [-17.809, 3.966, 7.12], [-16.537, 1.322, 7.12], [-2.544, 5.288, 7.12], [-1.272, 2.644, 7.12], [-6.36, 0.0, 7.12], [-5.088, 3.966, 7.12], [-3.816, 1.322, 7.12], [-8.904, 5.288, 7.12], [-7.632, 2.644, 7.12], [-12.721, 0.0, 7.12], [-11.449, 3.966, 7.12], [-10.176, 1.322, 7.12], [-15.265, 5.288, 7.12], [-13.993, 2.644, 7.12]]}}, {"contact_thickness": "6 planes", "contact_strains": [0.0196, -0.0189], "area_A2": 126.12, "weight": 0.5, "values": {"electron_barrier_eV": 0.025, "hole_barrier_eV": 1.41, "work_function_of_slab_underside_eV": 5.164, "vacuum_level_change_on_adding_sheet_eV": -0.123, "rigid_work_of_separation_J_per_m2": 0.981, "spacing_between_outer_planes_A": 2.338}, "largest_force_eV_per_A": 0.035, "structure_from_learned_potential": {"cell_A": [[0.0, 6.61, 0.0], [-19.081, 0.0, 0.0], [0.0, 0.0, 30.164]], "symbols": ["Sn", "Se", "Se", "Sn", "Se", "Se", "Sn", "Se", "Se", "Sn", "Se", "Se", "Sn", "Se", "Se", "Sn", "Se", "Se", "Sn", "Se", "Se", "Sn", "Se", "Se", "Sn", "Se", "Se", "Sn", "Se", "Se", "Au", "Au", "Au", "Au", "Au", "Au", "Au", "Au", "Au", "Au", "Au", "Au", "Au", "Au", "Au", "Au", "Au", "Au", "Au", "Au", "Au", "Au", "Au", "Au", "Au", "Au", "Au", "Au", "Au", "Au", "Au", "Au", "Au", "Au", "Au", "Au", "Au", "Au", "Au", "Au", "Au", "Au", "Au", "Au", "Au", "Au", "Au", "Au", "Au", "Au", "Au", "Au", "Au", "Au", "Au", "Au", "Au", "Au", "Au", "Au", "Au", "Au", "Au", "Au", "Au", "Au", "Au", "Au", "Au", "Au", "Au", "Au", "Au", "Au", "Au", "Au", "Au", "Au", "Au", "Au", "Au", "Au", "Au", "Au", "Au", "Au", "Au", "Au", "Au", "Au"], "positions_A": [[-33.959, 6.63, 21.597], [-33.991, 8.848, 23.152], [-32.12, 7.722, 19.902], [-35.899, 9.98, 21.607], [-35.896, 12.173, 23.162], [-33.986, 11.068, 19.947], [-30.178, 6.655, 21.566], [-30.125, 8.835, 23.126], [-28.386, 7.71, 19.822], [-32.055, 9.941, 21.636], [-32.061, 12.158, 23.164], [-30.24, 11.013, 19.937], [-26.33, 6.555, 21.468], [-26.366, 8.783, 23.014], [-24.405, 7.649, 19.609], [-28.246, 9.9, 21.465], [-28.259, 12.088, 23.04], [-26.473, 10.95, 19.609], [-22.559, 6.577, 21.36], [-22.546, 8.77, 22.95], [-20.494, 7.729, 19.731], [-24.485, 9.895, 21.432], [-24.391, 12.101, 23.003], [-22.479, 11.014, 19.673], [-18.719, 6.66, 21.594], [-18.749, 8.866, 23.124], [-16.765, 7.77, 19.998], [-20.621, 9.886, 21.451], [-20.68, 12.11, 22.996], [-18.611, 11.054, 19.886], [-2.482, 5.299, 17.43], [-1.265, 2.636, 17.418], [0.015, -0.002, 17.412], [-5.093, 3.972, 17.42], [-3.784, 1.336, 17.441], [-8.92, 5.294, 17.451], [-7.618, 2.617, 17.459], [-6.39, -0.026, 17.424], [-11.476, 3.979, 17.438], [-10.212, 1.338, 17.431], [-15.268, 5.276, 17.465], [-13.996, 2.641, 17.417], [-12.738, 0.008, 17.453], [-17.806, 3.955, 17.45], [-16.52, 1.314, 17.454], [-1.908, 0.661, 15.374], [-0.636, 4.627, 15.374], [-18.445, 1.983, 15.374], [-4.452, 5.949, 15.374], [-3.18, 3.305, 15.374], [-8.268, 0.661, 15.374], [-6.996, 4.627, 15.374], [-5.724, 1.983, 15.374], [-10.812, 5.949, 15.374], [-9.54, 3.305, 15.374], [-14.629, 0.661, 15.374], [-13.357, 4.627, 15.374], [-12.085, 1.983, 15.374], [-17.173, 5.949, 15.374], [-15.901, 3.305, 15.374], [-1.272, 2.644, 13.274], [-19.081, 0.0, 13.274], [-17.809, 3.966, 13.274], [-3.816, 1.322, 13.274], [-2.544, 5.288, 13.274], [-7.632, 2.644, 13.274], [-6.36, 0.0, 13.274], [-5.088, 3.966, 13.274], [-10.176, 1.322, 13.274], [-8.904, 5.288, 13.274], [-13.993, 2.644, 13.274], [-12.721, 0.0, 13.274], [-11.449, 3.966, 13.274], [-16.537, 1.322, 13.274], [-15.265, 5.288, 13.274], [-0.636, 4.627, 11.172], [-18.445, 1.983, 11.172], [-17.173, 5.949, 11.172], [-3.18, 3.305, 11.172], [-1.908, 0.661, 11.172], [-6.996, 4.627, 11.172], [-5.724, 1.983, 11.172], [-4.452, 5.949, 11.172], [-9.54, 3.305, 11.172], [-8.268, 0.661, 11.172], [-13.357, 4.627, 11.172], [-12.085, 1.983, 11.172], [-10.812, 5.949, 11.172], [-15.901, 3.305, 11.172], [-14.629, 0.661, 11.172], [0.0, 0.0, 9.067], [-17.809, 3.966, 9.067], [-16.537, 1.322, 9.067], [-2.544, 5.288, 9.067], [-1.272, 2.644, 9.067], [-6.36, 0.0, 9.067], [-5.088, 3.966, 9.067], [-3.816, 1.322, 9.067], [-8.904, 5.288, 9.067], [-7.632, 2.644, 9.067], [-12.721, 0.0, 9.067], [-11.449, 3.966, 9.067], [-10.176, 1.322, 9.067], [-15.265, 5.288, 9.067], [-13.993, 2.644, 9.067], [-18.445, 1.983, 7.0], [-17.173, 5.949, 7.0], [-15.901, 3.305, 7.0], [-1.908, 0.661, 7.0], [-0.636, 4.627, 7.0], [-5.724, 1.983, 7.0], [-4.452, 5.949, 7.0], [-3.18, 3.305, 7.0], [-8.268, 0.661, 7.0], [-6.996, 4.627, 7.0], [-12.085, 1.983, 7.0], [-10.812, 5.949, 7.0], [-9.54, 3.305, 7.0], [-14.629, 0.661, 7.0], [-13.357, 4.627, 7.0]]}, "structure_after_dft": {"cell_A": [[0.0, 6.61, 0.0], [-19.081, 0.0, 0.0], [0.0, 0.0, 30.164]], "symbols": ["Sn", "Se", "Se", "Sn", "Se", "Se", "Sn", "Se", "Se", "Sn", "Se", "Se", "Sn", "Se", "Se", "Sn", "Se", "Se", "Sn", "Se", "Se", "Sn", "Se", "Se", "Sn", "Se", "Se", "Sn", "Se", "Se", "Au", "Au", "Au", "Au", "Au", "Au", "Au", "Au", "Au", "Au", "Au", "Au", "Au", "Au", "Au", "Au", "Au", "Au", "Au", "Au", "Au", "Au", "Au", "Au", "Au", "Au", "Au", "Au", "Au", "Au", "Au", "Au", "Au", "Au", "Au", "Au", "Au", "Au", "Au", "Au", "Au", "Au", "Au", "Au", "Au", "Au", "Au", "Au", "Au", "Au", "Au", "Au", "Au", "Au", "Au", "Au", "Au", "Au", "Au", "Au", "Au", "Au", "Au", "Au", "Au", "Au", "Au", "Au", "Au", "Au", "Au", "Au", "Au", "Au", "Au", "Au", "Au", "Au", "Au", "Au", "Au", "Au", "Au", "Au", "Au", "Au", "Au", "Au", "Au", "Au"], "positions_A": [[-33.977, 6.634, 21.48], [-34.004, 8.842, 23.056], [-32.131, 7.739, 19.798], [-35.913, 9.968, 21.492], [-35.903, 12.162, 23.058], [-33.998, 11.05, 19.849], [-30.185, 6.66, 21.437], [-30.114, 8.846, 22.999], [-28.372, 7.697, 19.7], [-32.074, 9.95, 21.53], [-32.065, 12.171, 23.057], [-30.268, 11.027, 19.819], [-26.328, 6.563, 21.335], [-26.371, 8.789, 22.872], [-24.427, 7.658, 19.502], [-28.261, 9.911, 21.302], [-28.251, 12.09, 22.905], [-26.463, 10.961, 19.483], [-22.56, 6.566, 21.218], [-22.557, 8.756, 22.831], [-20.516, 7.692, 19.611], [-24.478, 9.9, 21.307], [-24.388, 12.099, 22.882], [-22.498, 10.974, 19.56], [-18.729, 6.639, 21.475], [-18.757, 8.852, 23.019], [-16.792, 7.758, 19.885], [-20.624, 9.871, 21.332], [-20.697, 12.102, 22.883], [-18.648, 11.042, 19.776], [-2.469, 5.342, 17.347], [-1.243, 2.687, 17.351], [0.054, 0.006, 17.361], [-5.096, 3.945, 17.34], [-3.761, 1.342, 17.367], [-8.955, 5.293, 17.39], [-7.631, 2.594, 17.383], [-6.41, -0.051, 17.339], [-11.498, 3.964, 17.327], [-10.24, 1.343, 17.335], [-15.271, 5.304, 17.376], [-14.004, 2.648, 17.38], [-12.74, -0.018, 17.385], [-17.765, 3.942, 17.37], [-16.507, 1.318, 17.347], [-1.908, 0.661, 15.325], [-0.636, 4.627, 15.325], [-18.445, 1.983, 15.325], [-4.452, 5.949, 15.325], [-3.18, 3.305, 15.325], [-8.268, 0.661, 15.325], [-6.996, 4.627, 15.325], [-5.724, 1.983, 15.325], [-10.812, 5.949, 15.325], [-9.54, 3.305, 15.325], [-14.629, 0.661, 15.325], [-13.357, 4.627, 15.325], [-12.085, 1.983, 15.325], [-17.173, 5.949, 15.325], [-15.901, 3.305, 15.325], [-1.272, 2.644, 13.277], [-19.081, 0.0, 13.277], [-17.809, 3.966, 13.277], [-3.816, 1.322, 13.277], [-2.544, 5.288, 13.277], [-7.632, 2.644, 13.277], [-6.36, 0.0, 13.277], [-5.088, 3.966, 13.277], [-10.176, 1.322, 13.277], [-8.904, 5.288, 13.277], [-13.993, 2.644, 13.277], [-12.721, 0.0, 13.277], [-11.449, 3.966, 13.277], [-16.537, 1.322, 13.277], [-15.265, 5.288, 13.277], [-0.636, 4.627, 11.232], [-18.445, 1.983, 11.232], [-17.173, 5.949, 11.232], [-3.18, 3.305, 11.232], [-1.908, 0.661, 11.232], [-6.996, 4.627, 11.232], [-5.724, 1.983, 11.232], [-4.452, 5.949, 11.232], [-9.54, 3.305, 11.232], [-8.268, 0.661, 11.232], [-13.357, 4.627, 11.232], [-12.085, 1.983, 11.232], [-10.812, 5.949, 11.232], [-15.901, 3.305, 11.232], [-14.629, 0.661, 11.232], [0.0, 0.0, 9.191], [-17.809, 3.966, 9.191], [-16.537, 1.322, 9.191], [-2.544, 5.288, 9.191], [-1.272, 2.644, 9.191], [-6.36, 0.0, 9.191], [-5.088, 3.966, 9.191], [-3.816, 1.322, 9.191], [-8.904, 5.288, 9.191], [-7.632, 2.644, 9.191], [-12.721, 0.0, 9.191], [-11.449, 3.966, 9.191], [-10.176, 1.322, 9.191], [-15.265, 5.288, 9.191], [-13.993, 2.644, 9.191], [-18.445, 1.983, 7.17], [-17.173, 5.949, 7.17], [-15.901, 3.305, 7.17], [-1.908, 0.661, 7.17], [-0.636, 4.627, 7.17], [-5.724, 1.983, 7.17], [-4.452, 5.949, 7.17], [-3.18, 3.305, 7.17], [-8.268, 0.661, 7.17], [-6.996, 4.627, 7.17], [-12.085, 1.983, 7.17], [-10.812, 5.949, 7.17], [-9.54, 3.305, 7.17], [-14.629, 0.661, 7.17], [-13.357, 4.627, 7.17]]}}], "notes_on_the_results": {"notes": ["in the slab's own method the sheet's conduction edge lies at −0.16 eV from the Fermi level, so with 0.1 eV of smearing electrons enter that band and hold the Fermi level there; the electron barrier uses HSE06's edge with its spin–orbit shift, which lies at +0.19 eV from that one", "some of the sheet's atoms lie about a bond's length from the contact's, so mixed states may lie in its gap"]}, "run_times": ["starting structure from the learned potential PET-MAD, 2 runs (105 to 120 atoms): 79 to 87 s each on 16 vCPUs (AMD EPYC).", "r²SCAN+rVV10 relaxation in our DFT code, 2 runs (105 to 120 atoms): 664 to 713 s each on 60 vCPUs (AMD EPYC, Intel Xeon).", "r²SCAN+rVV10 single point in our DFT code, 2 runs (105 to 120 atoms): 190 to 268 s each on 60 vCPUs (AMD EPYC, Intel Xeon).", "r²SCAN+rVV10 single points on the whole and its two parts in our DFT code, 2 runs (105 to 120 atoms): 271 to 476 s each on 60 vCPUs (AMD EPYC, Intel Xeon)."]}